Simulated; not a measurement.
{"formula": "HfO2", "space_group": "P2_1/c", "property": "point defect", "of": {"defect": "S on O's site", "site": ["O", "4e", 0.4302, 0.1667, 0.6556]}, "method": {"name": "HSE06 supercell at one k-point, with the atoms relaxed from where r²SCAN left them after a search in PBEsol, and corrected for its size, with r²SCAN's changes of energy in a larger supercell of 144 atoms", "program": "VASP 6.6.1, with our DFT code for the band gap and the permittivities, and pydefect 0.10.1 for the correction", "known_error": "This sort of defect wasn't checked systematically, but donors' levels deeper than 0.1 eV were 0.3 eV from measured ones on average, and anion vacancies' 0.5 eV; those tests had no larger supercell and no relaxation in the hybrid."}, "notes": ["No charge more positive than +4 was calculated, though it may reach one, so a level may be missing. An electron that might trap itself beside it wasn't sought. Only the nearest neighbours are listed, so longer bonds may be left out. An element's sites are numbered in the order in which the structure lists them.", "The remaining notes are on the crystal's structure and ground state.", "The gap in r²SCAN is typically 20 to 30% too narrow, by our tests."], "caution": "Some of these results are doubtful; see the notes after them.", "values": {"host_band_gap_eV": 5.72, "stable_charges": [4, 2, 0, -2], "further_charges_may_be_stable": true, "transition_levels": [{"charges": "+4/+2", "above_valence_band_eV": 1.51, "below_conduction_band_eV": 4.21}, {"charges": "+2/0", "above_valence_band_eV": 2.05, "below_conduction_band_eV": 3.66}, {"charges": "0/-2", "above_valence_band_eV": 5.59, "below_conduction_band_eV": 0.12}]}, "structure": {"cell": {"a": 5.115, "b": 5.181, "c": 5.296, "beta": 99.48}, "sites": [["Hf", "4e", 0.2238, 0.0419, 0.2918], ["O", "4e", 0.0519, 0.7424, 0.5216], ["O", "4e", 0.4302, 0.1667, 0.6556]], "relaxed_in": "r²SCAN", "starting_structure": "a measured one from the Crystallography Open Database"}, "ground_state": {"method": "r²SCAN", "program": "our DFT code", "energy_above_hull_meV_per_atom": 0, "magnetic_order": "none"}, "notes_on_the_results": {"notes": ["Charges from +4 to −2 were calculated, in a supercell of 72 atoms whose images lie 9.5 Å apart. There, at one mean-value k-point, away from Γ, VASP relaxed 94 defect structures with PBEsol, and then, with r²SCAN, the best at each charge that the defect held. A relaxation stops, often at its first step in the second functional, once it is predicted to gain under 4 meV more in the first or 8 meV in the second, and that gain is counted. One that runs out of steps may have up to 50 meV left. The size correction (after Kumagai and Oba) uses a static permittivity of 15 to 20 by axis. Each of two sites of O had its own search through the charges. The numbers here are for the site O2, on which the defect costs least in r²SCAN, to within 0.1 eV, in mid-gap.", "VASP then relaxed the perfect cell and seven of the defect's structures in HSE06, on the same lattice. The perfect cell's atoms moved by up to 0.01 Å, which gained 0.02 eV, and the defect's structures were given the same moves beforehand. The valence-band top is the perfect cell's highest level, moved by r²SCAN's step from its k-point to the true top. The gap of 5.72 eV is HSE06's by our DFT code on r²SCAN's structure, plus the 0.03 eV by which relaxing widened it at the cell's k-point. These values leave out spin–orbit coupling, which hardly changes the ground state's gap.", "With r²SCAN, VASP also relaxed the states that are stable or nearly so in a larger supercell, of 144 atoms whose images lie 12.4 Å apart, and corrected them likewise. That changed their energies by +0.09 eV at +4, +0.05 eV at +3, +0.07 eV at +2, +0.03 eV at +1, −0.01 eV at 0, +0.03 eV at −1 and +0.03 eV at −2. HSE06 wasn't run in that cell, and its energies at those charges are given the same changes.", "As the Fermi level rises through the gap, the defect's charge goes from +4 to +2, then 0, then −2. (+4/+2) lies 1.51 eV above the valence-band top and 4.21 eV below the conduction-band bottom. It takes more than one electron at once (negative U), and there the charge +3 lies 0.61 eV higher. (+2/0) lies 2.05 eV above the valence-band top and 3.66 eV below the conduction-band bottom. It takes more than one electron at once (negative U), and there the charge +1 lies 0.51 eV higher. (0/−2) lies 5.59 eV above the valence-band top and 0.12 eV below the conduction-band bottom. It takes more than one electron at once (negative U), and there the charge −1 lies 0.14 eV higher.", "Counting from the valence-band top, the study from r²SCAN's energies, in HSE06's gap of 5.69 eV on r²SCAN's structure, has (+4/+2) at 1.38 eV; (+2/0) at 1.91 eV; (0/−2) at 5.49 eV.", "At a charge of 0, it has 3 Hf at 2.36 to 2.54 Å and 5 O at 2.68 to 2.82 Å, where O had 3 Hf at 2.04 to 2.13 Å and 5 O at 2.53 to 2.95 Å, and lies 0.7 Å off the site. At a charge of −2, it has 4 Hf at 2.36 to 2.65 Å and 4 O at 2.54 to 2.81 Å, where O had 3 Hf at 2.04 to 2.13 Å and 1 O at 2.94 Å, and lies 1.1 Å off the site. At a charge of +2, it has 1 O at 1.70 Å, where O had 3 Hf at 2.04 to 2.13 Å, and lies 1.4 Å off the site. At a charge of +4, it has 3 O at 1.62 to 1.88 Å, where O had 3 Hf at 2.04 to 2.13 Å, and lies 1.9 Å off the site.", "The defect's own relaxation in HSE06 gained 0.03 eV at +4, 0.03 eV at +3, 0.02 eV at +2, 0.02 eV at +1, 0.01 eV at 0, 0.01 eV at −1 and 0.01 eV at −2.", "The following capture's numbers are only for information, and aren't settled, since one of its two states isn't counted as stable. At a charge of −2 the defect can capture a hole from the valence-band top, which frees 5.45 eV. The atoms then move, by 2.5 amu^½ Å in mass-weighted distance, and give 0.72 eV to phonons, so the emission peaks at 4.73 eV. Of that relaxation, 0.30 eV is the correction for the cell's size, mostly for the ions' polarisation beyond it. The motion and its forces are only those within the cell. By the forces that set off that motion, the phonons' mean energy is 53 meV, and so the Huang–Rhys factor is 14. That makes the band 0.46 eV wide at half its height in the cold, and 0.52 eV at 300 K. The two states' parabolas cross 7.8 eV up, which is the classical barrier to capture without light. Any error in HSE06's gap passes into these energies. This capture is at the level (−1/−2), 5.45 eV above the valence-band top and 0.27 eV below the conduction-band bottom. That isn't among the levels above, since the state at a charge of −1 misses being stable by 0.14 eV where it comes nearest. In that state, with one unpaired electron and 35% of the atoms' spin on one Hf, it has 4 Hf at 2.38 to 2.73 Å and 5 O at 2.58 to 2.87 Å, where O had 3 Hf at 2.04 to 2.13 Å and 3 O at 2.56 to 2.94 Å, and lies 1.0 Å off the site.", "That near the conduction-band bottom, and at so high a charge, (0/−2) may not lie in the gap at all, given the error of the correction for the cell's size.", "The levels on the other site are only for information, and are from r²SCAN's energies in the first supercell, counted from HSE06's valence-band top. On O1 it costs 0.25 eV more in mid-gap, and has (+4/0) at 1.78 eV; (0/−1) at 5.34 eV.", "HSE06 often makes so wide a gap too narrow, by a few tenths of an eV or, in the widest, by over 2 eV, so levels may lie further from one edge or both than is given, and one just inside the true gap may be missed."]}, "run_times": {"this_property": ["Our DFT code, r²SCAN single point (12 atoms, 72 k-points): 15 s on 4 vCPUs (Intel Xeon).", "Our DFT code, HSE06 single point with band energies (12 atoms, 40 k-points, bands at 5 k-points): 63 s on 16 vCPUs (Intel Xeon).", "Our DFT code, r²SCAN single point with band energies (12 atoms, 126 k-points, bands at 4 k-points): 15 s on 4 vCPUs (Intel Xeon).", "Our DFT code, r²SCAN DFPT Γ-point phonons, permittivity and Born charges with their ground state (12 atoms, 72 k-points, further k-points of its own for the field's response): 29 s on 16 vCPUs (Intel Xeon).", "pydefect, finite-size charge corrections, 123 runs: 2 to 7 s each on 4 vCPUs, summing to 5.2 min.", "Its runs, timed or not, include those on the perfect crystal, and the semilocal search for the defect's structures."]}}